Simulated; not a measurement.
{"formula": "Mn2TeO6", "space_group": "P4_2/mnm", "property": "band gap", "method": {"name": "HSE06, without phonons or spin–orbit coupling, but for the values that name the coupling", "program": "dft", "known_error": "In our tests on 44 magnetic insulators of 3d metals, HSE06 missed the measured gap, mostly an edge of absorption, by 0.7 eV on average, and was usually too wide."}, "notes": ["HSE06's band edges were sought on its k-mesh, at points where the ground state's bands lie at or near their edges, and where its own levels pointed to a narrower gap. So a place that symmetry doesn't fix is usually taken from those bands, and is only rough.", "Excitations within a partly filled d shell can absorb light far below this gap.", "That is with the moments along c, and is only an estimate, since a magnet's band edges may be other states in the two methods.", "Coordinates of k are in the reciprocal axes of the conventional cell.", "The remaining notes are on the crystal's structure and ground state.", "r²SCAN+U can choose the wrong magnetic order, or give one to a crystal that really has none."], "structure": {"cell": {"a": 4.718, "c": 8.861}, "sites": [["Mn", "4e", 0, 0, 0.3349], ["Te", "2a", 0, 0, 0], ["O", "4f", 0.2996, 0.2996, 0], ["O", "8j", 0.3147, 0.3147, 0.3348]], "relaxed_in": "r²SCAN+U (U = 1.7 eV on Mn)", "starting_structure": "a calculated one from the Materials Project"}, "values": {"band_gap_eV": 2.51, "gap_type": "direct", "valence_top_at": "near k = (0.27, 0.01, 0.5)", "conduction_bottom_at": "near k = (0.27, 0.01, 0.5)", "least_direct_gap_eV": 2.51, "band_gap_with_spin_orbit_eV": 2.5, "sizes_of_the_largest_moments_within_atomic_spheres_μB": {"Mn": 3.39}}, "ground_state": {"method": "r²SCAN+U", "program": "dft", "energy_above_hull_meV_per_atom": 0, "band_gap_eV": 1.07, "band_gap_with_spin_orbit_eV": 1.06, "magnetic_order": "antiferromagnetic"}, "notes_on_the_results": {"notes": ["The valence bands are as high at a point near k = (0.4, 0, 0.33), to within 0.01 eV.", "The gap with spin–orbit coupling is HSE06's, less the 0.01 eV that the coupling takes from the gap in r²SCAN+U on this structure."]}, "run_times": {"this_property": ["HSE06 single point with band energies (18 atoms, 75 k-points, bands at 8 k-points, spin-polarised): 48 s on 16 vCPUs (AMD EPYC)."]}}